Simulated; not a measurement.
{"formula": "NbVMoO6", "space_group": "C2/c", "property": "refractive index and optical absorption", "method": {"name": "r²SCAN+U by independent particles, moved to HSE06's gap, without excitons, local fields, phonons or spin–orbit coupling", "program": "dft", "known_error": "We have no test on magnets, and in our tests on 54 other crystals with direct gaps over 1.2 eV, it missed the refractive index measured below the gap by 3% on average."}, "notes": ["The onsets share the error of HSE06's gap. In our tests on 44 magnetic insulators of 3d metals, HSE06 missed the measured gap, mostly an edge of absorption, by 0.7 eV on average, and was usually too wide.", "The remaining notes are on the crystal's structure and ground state.", "The gap in r²SCAN+U may be too narrow, but a U on Mo or W can also open a gap in a crystal that is really a metal.", "r²SCAN+U can choose the wrong magnetic order, or give one to a crystal that really has none.", "With a U, an order of the d orbitals can distort a crystal far more than it really does."], "caution": "Some of these results are doubtful; see the notes after them.", "values": {"refractive_index_at_long_wavelengths": 2.79, "electronic_permittivity": 7.77, "refractive_index_at_589_nm": 2.98, "refractive_index_at_589_nm_by_polarisation": {"along b": 2.7, "at 32° from a": 2.85, "at 33° from c": 3.39}, "birefringence_at_long_wavelengths": 0.335, "birefringence_at_589_nm": 0.693, "abbe_number": null, "onset_of_direct_absorption_at_1_per_μm_eV": 1.2, "onset_above_band_gap_eV": 0.38, "onset_of_direct_absorption_at_10_per_μm_eV": 1.55, "direct_absorption_at_589_nm_per_μm": 19, "efficiency_of_an_ideal_solar_cell_0.5_μm_thick_by_direct_absorption_percent": 19.9}, "structure": {"cell": {"a": 5.078, "b": 8.718, "c": 8.995, "beta": 91.25}, "sites": [["Nb", "4e", 0, 0.3391, 0.25], ["V", "4e", 0, 0.6665, 0.25], ["Mo", "4a", 0, 0, 0], ["O", "8f", 0.1622, 0.4963, 0.1296], ["O", "8f", 0.1638, 0.1646, 0.1331], ["O", "8f", 0.1647, 0.1667, 0.6292]], "relaxed_in": "r²SCAN+U (U = 1 eV on V and 2.7 eV on Mo)", "starting_structure": "a calculated one from the Alexandria database"}, "ground_state": {"method": "r²SCAN+U", "program": "dft", "energy_above_hull_meV_per_atom": 69, "magnetic_order": "ferromagnetic"}, "notes_on_the_results": {"notes": ["Every transition is moved up by 0.76 eV, which makes the least direct gap 1.13 eV, as in HSE06. The band gap in HSE06 is 0.82 eV, and without phonons nothing is absorbed between the two.", "The transition across r²SCAN+U's least direct gap, at Γ, is weak: its Kane energy 2|p|²/m is 0.05 eV, as a mean over polarisations. The first transition at that point whose mean Kane energy is 1 eV or more lies 2.67 eV higher.", "Some polarisation reaches 1 per μm at 1.14 eV, and at 1.28 eV all of them do, a spread of 0.14 eV. The first polarisation lies at 44° from c and the last at 33° from a, 81° apart.", "Up to 8 eV, the mean ε₂, smoothed by 0.1 eV, has peaks of 4.1 at 1.6 eV, 5.0 at 2.3 eV, 3.2 at 3.6 eV and 7.0 at 6.0 eV.", "Light of 589 nm lies above the direct gap, so the index there is the real part of a complex one, which we haven't tested and which can change fast with the wavelength. The mean index doesn't rise from 656 nm to 486, where it is 2.86 and 2.29, so it has no Abbe number.", "Sunlight (AM1.5G) offers 53.1 mA/cm² above the band gap of 0.82 eV, of which a film 500 nm thick on a mirror, with no reflection at its front, absorbs 40.6 by direct transitions. With only the radiative loss of a perfect absorber with that gap, a film's efficiency would be 19.9%. That is as uncertain as the absorption near the edge.", "The shift exceeds the gap that it corrects, so the strength of the absorption near the edge is uncertain. Where that absorption is strong, the index is uncertain too, even at long wavelengths. In a magnet one shift for all transitions is crude, and those within an ion's own shell, which colour many such crystals, are missing.", "HSE06 can hold up moments and open a false gap in a compound of a 4d or 5d metal that is really a metal, as many ruthenates and molybdates are.", "The remaining notes are on the crystal's structure and ground state.", "The crystal's relaxation began in space group P-31c with 18 atoms in the primitive cell, and didn't keep that symmetry.", "The gap depends on the magnetic order: on the k-points of the final runs in r²SCAN+U, an order with opposed spins at +2.1 meV per V or Mo atom has a gap about 0.6 eV wider than the given order's."]}, "run_times": {"this_property": ["HSE06 single point with band energies, 2 runs (18 atoms, 32 k-points, bands at 5 k-points, spin-polarised): 51 to 65 s each on 16 vCPUs (AMD EPYC).", "PBEsol+U single point, 2 runs (18 atoms, 18 k-points, spin-polarised): 9 to 10 s each on 4 vCPUs (AMD EPYC).", "PBEsol+U search for the lowest filling of the orbitals (18 atoms, 18 k-points, spin-polarised, light settings): 1.7 min on 4 vCPUs (AMD EPYC).", "r²SCAN+U single point with independent-particle optics (18 atoms, 180 k-points, 157 bands, k·p interpolation between the k-points, spin-polarised): 69 s on 16 vCPUs (AMD EPYC).", "r²SCAN+U single point with independent-particle optics (18 atoms, 180 k-points, 1 k-point for the optics, 51 empty bands, spin-polarised): 76 s on 16 vCPUs (AMD EPYC).", "Together these used 78 vCPU-minutes."]}}